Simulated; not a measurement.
{"formula": "Pt5Au3", "space_group": "Pmmm", "property": "Mössbauer parameters", "of": {"nucleus": "197Au"}, "method": {"name": "r²SCAN", "program": "dft", "known_error": "Those of linear gold(I) were 11 to 38% too small, and those of square-planar gold(III) up to 1.9 mm/s off, most of all where the measured one is near zero."}, "notes": ["Spin–orbit coupling is left out, which can move the gradients at and beside Pt and Au. In our tests it moved some heavy elements' by next to nothing, and Bi's in Bi₂Se₃ by over half."], "caution": "Some of these results are doubtful; see the notes after them.", "values": {"sites": {"Au1": {"isomer_shift_mm_per_s": null, "quadrupole_splitting_mm_per_s": -0.28, "Vzz_1e21_V_per_m2": -2.66, "asymmetry": 0.21, "Vzz_axis": "along c"}, "Au2": {"isomer_shift_mm_per_s": null, "quadrupole_splitting_mm_per_s": 0.29, "Vzz_1e21_V_per_m2": 2.59, "asymmetry": 0.49, "Vzz_axis": "along a (towards a neighbouring Au)"}, "Au3": {"isomer_shift_mm_per_s": null, "quadrupole_splitting_mm_per_s": -0.24, "Vzz_1e21_V_per_m2": -2.19, "asymmetry": 0.31, "Vzz_axis": "along c"}}}, "structure": {"cell": {"a": 2.807, "b": 5.624, "c": 8.144}, "sites": [["Pt", "1a", 0, 0, 0], ["Pt", "4v", 0.5, 0.2465, 0.2451], ["Au", "1c", 0, 0, 0.5], ["Au", "1e", 0, 0.5, 0], ["Au", "1g", 0, 0.5, 0.5]], "relaxed_in": "r²SCAN", "starting_structure": "a calculated one from the Alexandria database"}, "ground_state": {"method": "r²SCAN", "program": "dft", "energy_above_hull_meV_per_atom": 61, "magnetic_order": "none"}, "notes_on_the_results": {"notes": ["The parameters are for atoms at rest. Velocities are for the γ ray of 77.3 keV. The splitting has the sign of eQVzz, for the ground level's tabulated quadrupole moment Q of +547 mb (Stone, IAEA, INDC(NDS)-0833, 2021). A site's number counts its element's sites in the structure's order.", "At Au1 the isomer shift comes out as −0.85 mm/s.", "At Au1, a coarser mesh of k-points changes the quadrupole splitting by 0.02 mm/s.", "At Au2 the isomer shift comes out as −0.63 mm/s.", "At Au3 the isomer shift comes out as −0.46 mm/s.", "By Löwdin's projections in the DFT code, Au1's d orbitals hold 9.71 electrons, and dxy + dx²−y² − (dxz + dyz)/2 − dz² is +0.01, with z along the axis of Vzz; Au2's d orbitals hold 9.69 electrons, and dxy + dx²−y² − (dxz + dyz)/2 − dz² is −0.02, with z along the axis of Vzz; Au3's d orbitals hold 9.68 electrons, and dxy + dx²−y² − (dxz + dyz)/2 − dz² is +0.01, with z along the axis of Vzz. These counts move charge from anions to cations, so they compare only between sites with like neighbours, and to about 0.03 electron. A positive imbalance makes Vzz more positive, but uneven p orbitals, which aren't counted, often outweigh it.", "The isomer shift is against a source in Pt, from the density at the nucleus by a straight line that is fitted to the measured shifts of 12 sites. It misses those by nearly a fifth of their range, so the shift isn't given as a value."]}, "run_times": {"this_property": ["r²SCAN single point with electric field gradients (8 atoms, 2,940 k-points): 57 s on 4 vCPUs (Intel Xeon).", "r²SCAN single point with electric field gradients on a coarser k-mesh as a check (8 atoms, 1,512 k-points): 43 s on 4 vCPUs (Intel Xeon).", "r²SCAN single point (8 atoms, 700 k-points): 68 s on 4 vCPUs (Intel Xeon).", "Together these used 11 vCPU-minutes."]}}